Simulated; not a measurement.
{"formula": "LaTaN2", "space_group": "Pnma", "property": "orbital make-up of the electronic states", "method": {"name": "r²SCAN, with Löwdin's projections of the states", "program": "our DFT code", "known_error": "In our tests on 61 crystals, our DFT code and VASP agreed within 0.05 eV on a centre and 1 point on a share nine times in ten, but another choice of orbitals often changes a share by 10 to 60% of itself, and typically moves a centre by 0.1 eV, or by 0.3 for an early metal's d and 0.7 for a metal's p."}, "notes": ["Our DFT code projects the states on free atoms' orbitals, made orthogonal by Löwdin's method, and our own script averages over energy, so counts and shares are approximate.", "A shell's centre is the mean energy of the middle 80% of its filled states, over all its element's atoms, and its marks are the means around their 10% and 90% points. Its count includes its share of the bonds, so a formally empty shell has one too.", "What a shell has below the lowest energy that is counted, as in the 2s bands of N, O and F, is left out, so its count can be short.", "Energies are from the Fermi level, and states are counted down to −12 eV. A shell may have gaps between its marks, so its centre is a mean and needn't be a level. Weight in a distant band can pull a mark far out, and the centre too.", "Densities of states are of both spins, and are converged to about 5%, except beside narrow peaks and in dips. Those at the Fermi level are averaged over about 0.1 eV, so beside a steep edge they take in its tail.", "The rest of the states lies in shells that aren't named, such as most elements' outer s, or in no orbital, as between the atoms. Most metals' empty p shells aren't projected on, so their neighbours' counts and shares take in part of that weight.", "The d shell of La is wide enough to take in part of the neighbours' states, so its weight in the filled states and at the Fermi level can be too high.", "The f shell of La is empty in the free atom, so its count is mixed in from other states, and its weight in the filled states and at the Fermi level depends much on the projection.", "These states are calculated without spin–orbit coupling, which would split Ta 5d."], "values": {"filled_shells": {"La 5d": {"electrons_per_atom": 1.7, "centre_eV": -3.42, "lower_mark_eV": -6.1, "upper_mark_eV": -0.6}, "La 4f": {"electrons_per_atom": 0.2, "centre_eV": -2.69, "lower_mark_eV": -5.6, "upper_mark_eV": -0.3}, "Ta 5d": {"electrons_per_atom": 3.1, "centre_eV": -3.93, "lower_mark_eV": -6.2, "upper_mark_eV": -0.6}, "N 2p": {"electrons_per_atom": 4.0, "centre_eV": -4.63, "lower_mark_eV": -6.3, "upper_mark_eV": -3.0}}, "states_at_the_fermi_level_per_eV_per_atom": 0.28, "mean_states_per_eV_per_atom_in_ranges_from_the_fermi_level": {"−1.5 to 0 eV": 0.33, "−0.3 to 0 eV": 0.23, "0 to 0.3 eV": 0.3, "0 to 1.5 eV": 0.38}, "shares_at_the_fermi_level_percent": {"Ta 5d": 50, "La 5d": 21, "N 2p": 17, "La 4f": 8, "the rest": 5}, "states_at_the_fermi_level_per_eV_per_atom_of_its_element": {"La 5d": 0.24, "La 4f": 0.087, "Ta 5d": 0.56, "N 2p": 0.093}}, "structure": {"cell": {"a": 5.915, "b": 3.416, "c": 11.077}, "sites": [["La", "4c", 0.0785, 0.25, 0.1346], ["Ta", "4c", 0.4254, 0.25, 0.8873], ["N", "4c", 0.1691, 0.25, 0.7532], ["N", "4c", 0.2072, 0.25, 0.4834]], "relaxed_in": "r²SCAN", "starting_structure": "a calculated one from the Alexandria database"}, "ground_state": {"method": "r²SCAN", "program": "our DFT code", "energy_above_hull_meV_per_atom": 54, "magnetic_order": "none"}, "notes_on_the_results": {"notes": ["Within 1.5 eV of the Fermi level the density of states, per eV and atom and averaged over about 0.1 eV, is highest (0.54) at +0.95 eV. Within 1.5 eV of the Fermi level it is lowest (0.18) at the lower end of that range."]}, "run_times": {"this_property": ["Our DFT code, r²SCAN single point with density of states (16 atoms, 240 k-points, 1,254-point k-mesh for the density of states): 41 s on 16 vCPUs (AMD EPYC)."]}}